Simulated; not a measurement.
{"formula": "Sc6PdSi2", "space_group": "P-62m", "property": "electric field gradients and quadrupole couplings", "method": {"name": "r²SCAN", "program": "our DFT code", "known_error": "In our tests on 74 crystals, none a known magnet or with a U, 83 quadrupole couplings lay typically 10% from the measured ones, but small ones can be far off, and in four salts with nearly degenerate d orbitals Fe's Mössbauer splittings were mostly 1.6 to 3 times too large."}, "notes": ["The gradients are for atoms at rest. Vzz is the tensor's principal value of largest size. A coupling is the size of eQVzz/h, for the isotope's tabulated quadrupole moment Q (Stone, IAEA, INDC(NDS)-0833, 2021). A site's number counts its element's sites in the structure's order.", "The gradient at Pd is what is left of large parts that cancel. In our repeats of gradients over 0.3 × 10²¹ V/m² that passed our other checks, our DFT code's and VASP's sizes differed by over a quarter at 3 of 36 sites of Pd and 12 of 55 of Pt.", "The gradients are those of the magnetic state, whose order, uneven filling of the orbitals or slight distortion can give a site a gradient or an asymmetry that the structure's symmetry forbids. Where it makes a site's atoms differ, the largest is given. An NQR line leaves out the hyperfine field of that order, which would split it.", "The remaining notes are on the crystal's structure and ground state.", "r²SCAN can give a metal moments that are too large, or that the real one lacks, and can choose the wrong order."], "caution": "Some of these results are doubtful; see the notes after them.", "structure": {"cell": {"a": 7.42, "c": 3.869}, "sites": [["Sc", "3f", 0.409, 0, 0], ["Sc", "3g", 0.7409, 0, 0.5], ["Pd", "1a", 0, 0, 0], ["Si", "2d", "1/3", "2/3", 0.5]], "relaxed_in": "r²SCAN", "starting_structure": "a calculated one from the Open Quantum Materials Database"}, "values": {"sites": {"Sc1": {"Vzz_1e21_V_per_m2": -0.17, "asymmetry": 0.62, "Vzz_axis": "along c", "isotope": "45Sc", "quadrupole_coupling_size_MHz": 0.918, "highest_NQR_line_MHz": 0.189}, "Sc2": {"Vzz_1e21_V_per_m2": -0.72, "asymmetry": 0.64, "Vzz_axis": "at right angles to c", "isotope": "45Sc", "quadrupole_coupling_size_MHz": 3.83, "highest_NQR_line_MHz": 0.785}, "Pd": {"Vzz_1e21_V_per_m2": 12.4, "asymmetry": 0.0, "isotope": "105Pd", "quadrupole_coupling_size_MHz": 198, "highest_NQR_line_MHz": 59.4}, "Si": {"Vzz_1e21_V_per_m2": 1.55, "asymmetry": 0.0}}}, "ground_state": {"method": "r²SCAN", "program": "our DFT code", "energy_above_hull_meV_per_atom": 69, "magnetic_order": "ferromagnetic"}, "notes_on_the_results": {"notes": ["At Pd and Si, a coarser mesh of k-points may change the gradient by up to a quarter, or by 0.04 × 10²¹ V/m² where it is small."]}, "run_times": {"this_property": ["Our DFT code, r²SCAN single point with electric field gradients, 2 runs (9 atoms, spin-polarised): 63 s (1,377 k-points) and 1.9 min (2,541 k-points) on 16 vCPUs (Intel Xeon)."]}}